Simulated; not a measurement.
{"formula": "Mg3CuZn8", "space_group": "R3m", "property": "Bader charges", "method": {"name": "r²SCAN, with Bader's analysis of the density", "program": "our DFT code", "known_error": "In our tests on over 100 crystals, our DFT code's and VASP's mean charges of an element differed by 0.01 e in the median, and by about 0.3 e at most, in perchlorates, where our DFT code's match a calculation with all the electrons."}, "notes": ["Sites are numbered by element in the order of the structure's list, and are given only where an element's atoms differ by 0.05 e or more.", "A Bader charge is not an oxidation state: in a salt it's usually smaller, and in an alloy it also counts how the atoms share the space.", "Our own script averages the atoms' charges, and gives any maximum of the density on a bond between two like atoms of a non-metal or metalloid to those atoms.", "Electrons between the atoms, as in an electride, count as an atom's unless the density has a maximum there."], "structure": {"cell": {"a": 5.067, "c": 24.826}, "sites": [["Mg", "3a", 0, 0, 0], ["Mg", "3a", 0, 0, 0.1268], ["Mg", "3a", 0, 0, 0.5063], ["Cu", "3a", 0, 0, 0.6288], ["Zn", "3a", 0, 0, 0.3146], ["Zn", "3a", 0, 0, 0.8149], ["Zn", "9b", 0.1662, 0.8338, 0.8997], ["Zn", "9b", 0.1677, 0.8323, 0.3965]], "relaxed_in": "r²SCAN", "starting_structure": "a calculated one from the Alexandria database"}, "values": {"mean_charges_e": {"Mg": 1.57, "Cu": -0.22, "Zn": -0.56}, "charges_of_unlike_sites_e": {"Zn1": -0.3, "Zn2": -0.86, "Zn3": -0.51, "Zn4": -0.61}, "mean_basin_volumes_Å3": {"Mg": 6.4, "Cu": 17.3, "Zn": 18.4}}, "ground_state": {"method": "r²SCAN", "program": "our DFT code", "energy_above_hull_meV_per_atom": 54, "magnetic_order": "none"}, "run_times": {"this_property": ["Our DFT code, r²SCAN single point with Bader charges (12 atoms, 500 k-points): 39 s on 4 vCPUs (AMD EPYC)."]}}